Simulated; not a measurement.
{"formula": "GeTe", "space_group": "Pmmn", "property": "infrared spectrum", "method": {"name": "r²SCAN+rVV10, from the harmonic vibrations at Γ and the Born charges, with the response to a field in r²SCAN", "program": "dft", "known_error": "In our tests of r²SCAN on 200 measured infrared and Raman lines of 41 crystals, half of the frequencies were within 1.6% and nine in ten within 7%, soft ones worst, but no intensity was compared with a measurement."}, "notes": ["By symmetry, the optical modes are 2Ag + 2B2g + 2B3g, seen in Raman spectra alone; and B1u + B2u + B3u, seen in infrared spectra alone.", "Only a few kinds of bond are examined in naming a mode's motion, so it may also stretch others.", "The lines are at their harmonic, transverse frequencies, and a negative one is imaginary. Stability away from Γ wasn't calculated. Intensities are areas, averaged over directions and for a mole of the formula as it's written. A relative one has the largest as 100, and is null where symmetry forbids the line. Brackets give the direction of the field that is absorbed. Only the main shares of the kinetic energy are given.", "The values leave out spin–orbit coupling."], "caution": "Some of these results are doubtful; see the notes after them.", "values": {"infrared_active_lines": 3, "strongest_line_cm-1": null}, "structure": {"origin_choice": 2, "cell": {"a": 4.188, "b": 5.954, "c": 4.285}, "sites": [["Ge", "2a", 0.25, 0.25, 0.1928], ["Te", "2b", 0.25, 0.75, 0.2515]], "relaxed_in": "r²SCAN+rVV10", "starting_structure": "a calculated one from the Alexandria database"}, "ground_state": {"method": "r²SCAN+rVV10", "program": "dft", "energy_above_hull_meV_per_atom": 46, "magnetic_order": "none"}, "notes_on_the_results": {"notes": ["In r²SCAN+rVV10 the least direct gap is only 0.25 eV, under our limit of 0.3 eV, below which the response to a field may not be converged. So the spectrum's numbers are only as calculated, and the instability is unsure too. None but the number of lines counts as a value.", "The mode at 97i cm⁻¹ would give the strongest line if its frequency were real.", "The Born charges, as means over directions and each element's atoms, are 7.72 for Ge and −7.72 for Te. A line's dipole needn't follow from the mean Born charges, since their principal values run from 5.36 to 10.02 for Ge and from −10.02 to −5.36 for Te.", "An imaginary frequency means that in r²SCAN+rVV10 the crystal would distort along that vibration. Moving the atoms along the vibration at 97i cm⁻¹ would lower the space group to Pmn2_1.", "The highest longitudinal wave lies at 152 cm⁻¹.", "The remaining notes are on the crystal's structure and ground state.", "The crystal lies 46 meV per atom above another structure of this formula, one from Alexandria in space group R-3m, whose strongest bonds, judged by their lengths, form layers.", "Another structure of this formula, one from the Materials Project in space group R3m, lies 21 meV per atom below the crystal.", "In r²SCAN+rVV10, a gap as narrow as this crystal's is often half the real one, or less."]}, "run_times": {"this_property": ["r²SCAN+rVV10 finite-difference Γ-point phonons with their ground state (4 atoms, 350 k-points): 13 s on 16 vCPUs (AMD EPYC).", "r²SCAN DFPT permittivity and Born charges with their ground state (4 atoms, 350 k-points, 3,120-point k-mesh for the density and further k-points of its own for the field's response): 5.8 min on 16 vCPUs (Intel Xeon).", "Together these used 96 vCPU-minutes."]}}